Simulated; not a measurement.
{"formula": "ZnSnAs2", "space_group": "I-42d", "property": "sound speeds, the Debye temperature, and rough estimates of the thermal conductivity", "method": {"name": "Christoffel's equation for sound, starting from the crystal as relaxed in r²SCAN", "program": "dft", "run_in": "r²SCAN", "by_quantity": ["Debye temperature, longitudinal speed of sound, transverse speed of sound: r²SCAN, from the elastic constants"], "in_general": "The elastic constants, from strained cells in the ground state's own method, give the speeds and the Debye temperature. Cahill's model gives the conductivity of a glass, and Slack's formula a rough one for the crystal, with no scattering calculated and the anharmonicity guessed from Poisson's ratio. In our test on 51 measured crystals, with r²SCAN's elastic constants, Slack's was typically off by a factor of 2.6, either way. The ground state's own program gives the stresses. Our own scripts fit the elastic constants to them, and apply the published formulas."}, "values": {"longitudinal_sound_speed_of_a_polycrystal_in_km/s": 4.48, "shear_sound_speed_of_a_polycrystal_in_km/s": 2.55, "Debye_mean_of_the_sound_speeds_in_km/s": 2.81, "highest_sound_speed_in_any_direction_in_km/s": 4.77, "lowest_sound_speed_in_any_direction_in_km/s": 2.06, "acoustic_impedance_of_a_polycrystal_in_MRayl": 24.5, "Debye_temperature_from_the_elastic_constants_in_K": 285, "least_lattice_thermal_conductivity_at_300_K_by_Cahill's_model_in_W/(m_K)": 0.58, "lattice_thermal_conductivity_at_300_K_by_Slack's_formula_in_W/(m_K)": 6.3}, "structure": {"cell": {"a": 5.864, "c": 11.765}, "sites": [["Zn", "4a", 0, 0, 0], ["Sn", "4b", 0, 0, 0.5], ["As", "8d", 0.2268, 0.25, 0.125]], "relaxed_in": "r²SCAN", "starting_structure": "a measured one from the Crystallography Open Database"}, "notes_on_the_results": {"notes": ["Sound, from the elastic constants by the DFT code's r²SCAN: in a polycrystal 4.48 km/s lengthwise and 2.55 in shear, from a bulk modulus of 62.3 GPa, a shear modulus of 35.6 GPa and a density of 5.48 g/cm³. Its acoustic impedance is 24.5 MRayl.", "The three waves' speeds in km/s are 4.12, 2.92 and 2.92 along a; 4.17, 2.92 and 2.92 along c. Over all directions they range from 2.06 to 4.77.", "Debye temperature: 285 K, from a mean speed of 2.81 km/s, which is over the single crystal's directions and weights the slowest waves most.", "Cahill's model gives 0.58 W/(m K) at 300 K for the conductivity that its lattice would have as a glass, which is roughly the least that it could have.", "Slack's formula gives 6.3 W/(m K) at 300 K, for 8 atoms in the primitive cell and a Grüneisen parameter of 1.55, which is only guessed from Poisson's ratio, 0.26. No scattering of phonons was calculated."]}, "run_times": {"this_calculation": ["r²SCAN relaxation in a fixed cell for the elastic constants, 4 runs (8 atoms, 12×12×12 k-mesh): from 2.8 min (5 steps) to 12 min (6 steps) on 16 vCPUs (Intel Xeon), summing to 28 min."]}}